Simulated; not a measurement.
{"formula": "Tl2MnCrS4", "space_group": "Fddd", "property": "magnetic ordering temperature, exchange couplings and magnons", "method": {"name": "r²SCAN linear response, with a classical Monte Carlo", "program": "The DFT code and UppASD 6.0.2"}, "notes": ["The spins are turned slightly, with all the electrons free to relax, and the energy is mapped on E = −Σ J e·e over pairs of unit vectors, so a positive J favours parallel spins.", "The magnons are from linear spin-wave theory without anisotropy.", "The Curie–Weiss temperature is much rougher than an ordering temperature, and can have the wrong sign where couplings compete.", "A coupling's neighbours are the number of such pairs that an atom of its first site has, on average.", "The values leave out spin–orbit coupling.", "The remaining notes are on the crystal's structure and ground state.", "Without a U, the gap in r²SCAN+rVV10 of a compound with moments on an open d shell can be several times too narrow.", "r²SCAN+rVV10 can choose the wrong magnetic order, or give one to a crystal that really has none."], "caution": "Some of these results are doubtful; see the notes after them.", "values": {"neel_temperature_K": 119, "mean_field_temperature_K": 290, "curie_weiss_temperature_K": -106, "model_keeps_the_order": true, "magnon_bandwidth_meV": 85, "fastest_magnon_speed_km_per_s": 11, "slowest_magnon_speed_km_per_s": 4.2, "mean_spins_with_what_they_induce_μB": {"Mn": 4.53, "Cr": 1.54}, "chief_couplings": [{"pair": "Mn–Cr", "distance_Å": 2.81, "neighbours": 2, "spins": "opposed", "J_meV": -30.5}, {"pair": "Mn–Mn", "distance_Å": 5.62, "neighbours": 2, "spins": "parallel", "J_meV": 7.9}, {"pair": "Cr–Cr", "distance_Å": 6.49, "neighbours": 4, "spins": "opposed", "J_meV": -0.7}]}, "structure": {"origin_choice": 2, "cell": {"a": 5.622, "b": 12.954, "c": 21.802}, "sites": [["Tl", "16g", 0.125, 0.125, 0.4449], ["Mn", "8a", 0.125, 0.125, 0.125], ["Cr", "8b", 0.125, 0.125, 0.625], ["S", "32h", 0.097, 0.2785, 0.933]], "relaxed_in": "r²SCAN+rVV10", "starting_structure": "a calculated one from the Alexandria database"}, "ground_state": {"method": "r²SCAN+rVV10", "program": "dft", "energy_above_hull_meV_per_atom": 118, "magnetic_order": "antiferromagnetic"}, "notes_on_the_results": {"notes": ["In this calculation it is an insulator, with a gap of 0.56 eV. That is judged on a k-mesh, between whose points so narrow a gap may close.", "All of one atom's couplings add up to: Mn +82.9, Cr +66.0 meV. In such a sum each counts as positive where it favours this order. The model fades them out between 7 and 14 Å, and each sum is of the faded ones, though the chief couplings are given whole. In the model, parallel spins lie 66 meV per spin above this order, with the structure held.", "In the model this order is stable against every small turn, so no spiral, canting or other order lies lower.", "In one direction its order has next to no stiffness, since its layers or chains are hardly coupled or since couplings cancel, and a lone layer or chain of such spins never quite orders. So the Monte Carlo's figure is only an estimate: the temperature at which the order spreads across the finite sample that was simulated, or across one of its layers. Whether and where the real crystal orders would depend on its anisotropy and on quantum fluctuations, which are left out.", "The response is on a k-mesh of 96 points, with a smearing of 0.05 eV.", "With the same couplings, quantum spins that all had one S would have mean-field and Curie–Weiss temperatures (S + 1)/S times as large as these classical ones. But the model's moments differ in size, and if the real spins do too, no such factor holds.", "For Cr, Mn, Fe and Ni, r²SCAN's couplings are usually too strong (judging by Alaei et al., arXiv:2504.15764). Classical spins order too low, which partly hides that in the temperature."]}, "run_times": {"this_property": ["r²SCAN single point (16 atoms, 48 k-points, spin-polarised, light settings): 10 s on 4 vCPUs (AMD EPYC).", "r²SCAN single point with exchange couplings (16 atoms, 96 k-points, spin-polarised): 9.4 min on 16 vCPUs (Intel Xeon).", "UppASD, classical Heisenberg Monte Carlo temperature scan with the model's ground state and spin waves (4 spins and 244 couplings per cell, supercells of some thousands of spins): 1.9 min on 2 vCPUs (AMD EPYC).", "Together these used 2.6 vCPU-hours."]}}